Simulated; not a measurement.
{"formula": "LiNiCo2F8", "space_group": "Cmmm", "property": "magnetic ground state among collinear orders", "method": {"name": "r²SCAN+U (U = 2.4 eV on Ni and 2.3 eV on Co)", "program": "dft", "known_error": "On oxides and halides with a U in our tests, it told rightly whether a magnet has a net moment or is an antiferromagnet in 158 of 184, missed measured ordered moments by 0.3 μB on average, and gave an order to 10 of 11 that really have none. Its competing phases and elements may have used any of our builds. Put on one zero, their energies agreed within 0.13 meV per atom in nine of ten, but about one magnetic run in fifty ended in another state."}, "notes": ["The moments are spins alone, and a site's is that within a sphere whose radius is about 0.4 of its atom's shortest bond.", "A label such as F1 counts that element's sites, in the structure's order."], "caution": "Some of these results are doubtful; see the notes after them.", "structure": {"cell": {"a": 6.443, "b": 6.557, "c": 6.2}, "sites": [["Li", "2a", 0, 0, 0], ["Ni", "2d", 0, 0, 0.5], ["Co", "4l", 0, 0.5, 0.2455], ["F", "4i", 0, 0.3077, 0], ["F", "4j", 0, 0.3057, 0.5], ["F", "8o", 0.2024, 0, 0.2562]], "relaxed_in": "r²SCAN+U (U = 2.4 eV on Ni and 2.3 eV on Co)", "starting_structure": "a calculated one from the Alexandria database"}, "values": {"magnetic_order": "ferrimagnetic", "kind_of_order_is_decided_in_this_method": true, "net_moment_μB_per_formula_unit": 5.0, "magnetisation_T": 0.45, "site_moments_μB": {"Ni": -1.73, "Co": 2.9, "F1": 0.13, "F2": 0.06, "F3": 0.05}, "spin_polarisation_at_fermi_level_percent": -100, "whole_band_gap_of_the_insulating_spin_eV": 5.18, "list_of_orders": [{"order": "the ground state's order (spins opposed in none of the Co–Co pairs at 3.05 Å, none at 3.16 Å, all of the Co–Ni pairs at 3.59 Å, all at 3.64 Å and none of the Ni–Ni pairs at 4.59 Å)", "energy_meV_per_magnetic_atom": -21}, {"order": "spins opposed in none of the Co–Co pairs at 3.05 Å, none at 3.16 Å, all of the Co–Ni pairs at 3.59 Å, none at 3.64 Å and all of the Ni–Ni pairs at 4.59 Å", "energy_meV_per_magnetic_atom": -15.6}, {"order": "spins opposed in none of the Co–Co pairs at 3.05 Å, none at 3.16 Å, half of the Co–Ni pairs at 3.59 Å, half at 3.64 Å and half of the Ni–Ni pairs at 4.59 Å", "energy_meV_per_magnetic_atom": -11.5}, {"order": "spins opposed in all of the Co–Co pairs at 3.05 Å, none at 3.16 Å, all of the Co–Ni pairs at 3.59 Å, all at 3.64 Å and none of the Ni–Ni pairs at 4.59 Å", "energy_meV_per_magnetic_atom": -6.3}, {"order": "parallel spins", "energy_meV_per_magnetic_atom": 0}]}, "ground_state": {"method": "r²SCAN+U", "program": "dft", "energy_above_hull_meV_per_atom": 16}, "notes_on_the_results": {"notes": ["By their coarse meshes of k-points, the list's energies can be several meV off.", "The polarisation is averaged over about 0.1 eV, and is negative since it favours the minority spin.", "Spins are parallel out to 3.16 Å, and opposed in all of the Co–Ni pairs at 3.59 Å and in all at 3.64 Å.", "This is the lowest state found from 15 collinear starts. The list's distances and energies, per Ni or Co atom, are from rougher runs with fewer k-points, on the structure relaxed from parallel spins. With the two compared states relaxed and with the full k-points, this state lies 22 meV per Ni or Co atom below parallel spins. The list leaves out further states, from −10.7 up.", "The electrons with a U may settle in several states, and this is the lowest that a search found in this cell.", "The ground state's Fermi level lies about 0.2 eV above a gap of about 1.0 eV, with 1 electron between them for every 12 atoms, and about 0.2 eV below a gap of about 2.0 eV, with 1 hole between them for every 12 atoms. It is a half-metal, with its gap in the majority spin.", "The crystal comes out as a metal with its U, which suits insulators: a U favours moments, and an order of charges or orbitals that would open a gap can be missed."]}}